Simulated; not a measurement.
{"material": "amorphous SiO₂/largely crystalline HfO₂ with an oxide layer of 75% Sc and 25% Bi", "family": "dipole layers between amorphous silica and largely crystalline hafnia", "design": {"dopant": "Bi", "codopant": "Sc", "share": 75}, "added_cations_1e14_per_cm2": {"Bi": 1.81, "Sc": 5.44}, "method": "Learned potentials made this structure. NEP89 quenched the two films, and PET-MAD relaxed them, and then, with every mass set to 25 u, melted the middle of the stack at 5000 K, held it at 3200 K for 4.5 ps, cooled it to 1400 K in 9 ps and then to 100 K, and relaxed it. r²SCAN at 500 eV (PAW, Γ point, dipole correction) then relaxed it for up to 12 steps, towards 0.12 eV/Å. Atoms tagged 0 stayed where the potentials put them, and those tagged 2 moved as one body. The undoped stacks' and crystalline oxides' values were calculated beforehand in the DFT code, with the same PAW files. A threshold shift is the vacuum step of a blank, which is the same stack with a layer of HfO₂, less this stack's.", "check_against_measurements": "This method missed its check: for six elements, differences between mean shifts were 0.32 V off, where 0.25 was allowed and predicting no change gives 0.44. That supports a large change's direction, and not its size. The other quantities are unchecked. No measured shift was compared for Bi. Measured with Sc alone, in other stacks: −0.05 V for a whole film of its oxide, with fixed charge taken out (Adachi et al., ECS Transactions 11(4), 157, 2007).", "limits": "There is no silicon channel, gate metal or fixed charge, and the layer was put at the interface by hand. The potentials have no explicit long-range electrostatics. PET-MAD's energies favour large dipoles more than r²SCAN's do, so it probably exaggerates differences between layers. The slab's free faces can set its gap. The melt's height is fixed by an assumed volume for each oxide, which the added thickness mostly repeats.", "note": "This is one small glass. Its step scatters from glass to glass by 0.6 to 1.2 V, depending on the layer, so only the mean of many is a prediction. A state's shares are as the DFT code divides it among the atoms, and another division would give other shares.", "zero_of_the_shifts": "The blank only adds HfO₂ to HfO₂, which should shift nothing, yet its vacuum step lies 0.26 ± 0.05 V from that of the stack with no layer, for an unknown cause. So the zero of these shifts is unsure by about that much, and those from the blank were mostly more negative than the measured ones.", "threshold_shift_of_all_cells_V": {"mean": -0.292, "standard_error": 0.066, "cells": 126, "mean_from_the_stack_with_no_layer": -0.022}, "r2SCAN": {"vacuum_step_hafnia_less_silica_eV": -2.209, "slab_gap_eV": 3.868, "highest_filled_state_shares": {"Si": 0.03, "O": 0.93, "Hf": 0.0, "Sc": 0.02, "Bi": 0.02}, "lowest_empty_state_shares": {"Si": 0.0, "O": 0.39, "Hf": 0.59, "Sc": 0.01, "Bi": 0.01}, "threshold_shift_V": 0.376, "largest_force_left_eV_per_angstrom": 0.117, "dopants": {"Bi": {"effective_coordination_number": 3.72, "oxygen_bond_angstrom": 2.192, "share_of_its_oxygens_on_Si": 0.62, "share_of_its_oxygens_on_Hf": 0.25}, "Sc": {"effective_coordination_number": 4.34, "oxygen_bond_angstrom": 2.043, "share_of_its_oxygens_on_Si": 0.46, "share_of_its_oxygens_on_Hf": 0.58}}, "Si_O_Si_bridges": 37, "oxygens_on_one_Si": 22, "O_O_bonds": 0}, "structure_from_the_learned_potentials": {"cell_angstrom": [10.5, 10.5, 29.0], "elements": "Si O O O O Si O Si O O O O O O O O Si O O O O Si Si O Si Si Si Si O O O O O O O O O Si O O O Si Si O O O Si O Si Si Si Si O O Si O O O O O O O Si Si O O Si Si O Si O O Hf O O O Hf O O Hf O Hf Hf Hf O O O Hf Hf Hf O O O O O O O O O O O Hf O Hf Hf O O O Hf Hf O Hf O Hf O O O O O Hf Hf O O O O O Hf O O O O Hf Hf O Hf O O O O O O O Hf Hf Sc Bi Sc O O O O O O O O Sc O Sc O Sc Sc O O Bi", "tags": "11111001100110100000000001110111011111111100100110011011011010110000000121211111112121121212121212212222112111111121222221222111221221112222122211111111111111111111", "positions_angstrom": [[1.317, 10.12, 11.608], [4.841, 3.201, 9.981], [8.464, 0.316, 12.557], [0.747, 5.928, 12.284], [4.243, 0.488, 10.33], [8.188, 0.898, 6.852], [1.486, 5.811, 5.203], [3.979, 2.088, 10.746], [3.106, 4.754, 11.881], [5.612, 6.841, 7.199], [10.018, 4.666, 8.462], [8.661, 5.247, 12.03], [2.23, 3.088, 13.826], [2.063, 1.444, 7.823], [8.617, 9.025, 10.497], [3.98, 1.221, 5.874], [5.26, 0.381, 6.445], [0.76, 6.857, 7.518], [5.217, 0.581, 8.045], [10.128, 4.132, 5.956], [8.543, 2.496, 7.178], [6.962, 6.324, 7.998], [1.515, 7.2, 6.112], [6.756, 0.891, 6.04], [4.861, 9.972, 9.154], [2.044, 5.912, 11.331], [10.104, 4.776, 12.513], [2.147, 2.018, 15.083], [9.312, 0.175, 5.877], [2.38, 2.426, 10.547], [7.57, 6.262, 14.547], [2.97, 7.212, 11.186], [3.102, 7.544, 6.326], [0.119, 9.107, 12.052], [0.73, 1.081, 12.02], [2.631, 9.809, 12.444], [6.211, 9.354, 9.794], [7.533, 2.57, 18.966], [1.516, 10.19, 9.972], [0.082, 1.778, 9.522], [6.426, 5.621, 9.321], [9.996, 1.546, 16.113], [1.259, 4.335, 5.916], [4.125, 8.691, 8.46], [1.612, 5.588, 9.795], [7.865, 5.227, 7.132], [2.407, 1.551, 6.192], [0.337, 7.251, 15.386], [3.552, 3.723, 13.123], [0.943, 5.465, 8.339], [9.067, 4.085, 7.211], [7.7, 9.151, 9.17], [1.979, 3.104, 16.324], [0.387, 9.993, 7.742], [9.034, 9.419, 12.017], [4.291, 2.486, 12.352], [1.448, 0.438, 5.496], [2.348, 8.995, 16.207], [8.577, 1.186, 15.435], [7.754, 7.709, 8.431], [0.096, 3.542, 11.584], [8.077, 10.421, 8.197], [1.917, 7.586, 15.473], [0.808, 2.268, 10.937], [0.643, 8.482, 5.559], [5.111, 9.277, 6.12], [0.287, 9.986, 6.119], [4.492, 8.036, 7.004], [2.027, 2.975, 5.459], [0.948, 0.635, 8.743], [1.867, 4.512, 7.419], [4.376, 4.597, 14.229], [8.406, 9.588, 22.259], [7.848, 9.169, 16.072], [4.525, 9.581, 23.745], [3.424, 4.43, 18.231], [9.908, 0.811, 19.507], [8.703, 7.803, 18.025], [3.374, 1.047, 15.278], [4.537, 6.028, 15.656], [4.891, 7.882, 15.374], [4.923, 7.825, 19.701], [0.572, 0.827, 23.356], [2.169, 9.394, 18.281], [7.291, 0.839, 21.976], [8.666, 6.08, 19.992], [10.452, 0.782, 17.514], [5.823, 0.834, 23.369], [7.407, 6.102, 18.195], [3.163, 6.072, 22.265], [3.428, 9.555, 20.063], [1.716, 9.574, 23.783], [3.47, 6.062, 20.196], [4.526, 6.076, 23.747], [0.543, 2.57, 19.598], [1.718, 6.072, 23.784], [9.8, 3.147, 16.396], [6.971, 6.088, 23.797], [1.721, 2.573, 23.783], [5.948, 2.581, 19.309], [4.576, 4.332, 21.781], [0.574, 7.825, 23.36], [4.572, 0.829, 21.784], [0.573, 4.325, 23.359], [2.166, 6.129, 18.592], [3.485, 7.782, 18.31], [4.529, 2.584, 23.738], [8.041, 4.003, 18.402], [10.002, 4.407, 19.646], [10.0, 7.848, 19.615], [2.497, 6.205, 16.349], [4.607, 0.687, 19.47], [5.968, 9.641, 19.867], [7.653, 10.309, 14.357], [9.818, 0.839, 21.772], [3.502, 2.549, 20.095], [9.823, 7.833, 21.776], [4.576, 7.824, 21.787], [9.776, 9.588, 23.73], [5.822, 4.334, 23.371], [8.409, 6.088, 22.265], [8.313, 8.457, 13.202], [7.294, 7.836, 21.979], [6.972, 2.586, 23.791], [6.968, 9.586, 23.788], [2.944, 0.809, 18.217], [4.694, 4.3, 19.726], [8.655, 9.582, 19.941], [2.045, 0.824, 21.968], [9.777, 6.082, 23.738], [8.599, 2.561, 20.219], [8.407, 2.589, 22.26], [3.162, 9.575, 22.266], [0.672, 9.728, 19.655], [7.266, 9.54, 18.155], [6.045, 5.352, 16.794], [9.82, 4.336, 21.775], [2.049, 7.823, 21.975], [7.293, 4.341, 21.98], [2.045, 4.324, 21.97], [0.778, 4.664, 18.038], [9.779, 2.584, 23.732], [5.824, 7.832, 23.374], [3.161, 2.576, 22.261], [5.044, 5.096, 10.519], [3.998, 8.258, 12.707], [8.876, 7.468, 15.644], [2.679, 7.281, 14.074], [5.769, 10.451, 14.361], [10.007, 4.509, 14.147], [7.974, 1.126, 18.364], [0.692, 1.275, 15.043], [8.912, 5.648, 16.64], [5.456, 0.009, 17.58], [5.964, 5.864, 19.681], [4.498, 10.003, 15.781], [0.687, 6.068, 20.059], [2.157, 2.74, 18.342], [6.224, 7.796, 18.128], [7.434, 6.614, 12.604], [0.593, 4.655, 15.994], [5.65, 6.184, 12.05], [0.924, 7.727, 18.169], [7.99, 4.272, 15.3]]}, "structure_after_r2SCAN": {"cell_angstrom": [10.5, 10.5, 29.0], "elements": "Si O O O O Si O Si O O O O O O O O Si O O O O Si Si O Si Si Si Si O O O O O O O O O Si O O O Si Si O O O Si O Si Si Si Si O O Si O O O O O O O Si Si O O Si Si O Si O O Hf O O O Hf O O Hf O Hf Hf Hf O O O Hf Hf Hf O O O O O O O O O O O Hf O Hf Hf O O O Hf Hf O Hf O Hf O O O O O Hf Hf O O O O O Hf O O O O Hf Hf O Hf O O O O O O O Hf Hf Sc Bi Sc O O O O O O O O Sc O Sc O Sc Sc O O Bi", "tags": "11111001100110100000000001110111011111111100100110011011011010110000000121211111112121121212121212212222112111111121222221222111221221112222122211111111111111111111", "positions_angstrom": [[1.368, 10.044, 11.569], [4.819, 3.191, 9.918], [8.479, 0.218, 12.499], [0.769, 5.878, 12.236], [4.237, 0.456, 10.316], [8.188, 0.898, 6.852], [1.486, 5.811, 5.203], [3.982, 2.054, 10.671], [3.091, 4.642, 11.843], [5.612, 6.841, 7.199], [10.018, 4.666, 8.462], [8.696, 5.224, 11.824], [2.189, 2.931, 13.69], [2.063, 1.444, 7.823], [8.659, 8.984, 10.433], [3.98, 1.221, 5.874], [5.26, 0.381, 6.445], [0.76, 6.857, 7.518], [5.217, 0.581, 8.045], [10.128, 4.132, 5.956], [8.543, 2.496, 7.178], [6.962, 6.324, 7.998], [1.515, 7.2, 6.112], [6.756, 0.891, 6.04], [4.861, 9.972, 9.154], [2.076, 5.836, 11.298], [10.104, 4.737, 12.377], [2.081, 1.765, 14.865], [9.312, 0.175, 5.877], [2.386, 2.385, 10.487], [7.586, 6.077, 14.348], [3.098, 7.058, 11.081], [3.102, 7.544, 6.326], [0.159, 9.038, 11.998], [0.805, 1.014, 12.001], [2.671, 9.646, 12.383], [6.22, 9.356, 9.792], [7.49, 2.211, 18.727], [1.551, 10.166, 9.938], [0.052, 1.729, 9.531], [6.424, 5.641, 9.334], [9.955, 1.309, 15.906], [1.259, 4.335, 5.916], [4.125, 8.691, 8.46], [1.626, 5.524, 9.778], [7.865, 5.227, 7.132], [2.407, 1.551, 6.192], [0.323, 7.01, 15.165], [3.532, 3.576, 13.034], [0.943, 5.465, 8.339], [9.067, 4.085, 7.211], [7.702, 9.151, 9.147], [1.907, 2.792, 16.144], [0.387, 9.993, 7.742], [9.08, 9.343, 11.946], [4.311, 2.372, 12.277], [1.448, 0.438, 5.496], [2.33, 8.696, 16.022], [8.501, 0.94, 15.325], [7.754, 7.709, 8.431], [0.122, 3.483, 11.514], [8.077, 10.421, 8.197], [1.9, 7.302, 15.259], [0.834, 2.201, 10.913], [0.643, 8.482, 5.559], [5.111, 9.277, 6.12], [0.287, 9.986, 6.119], [4.492, 8.036, 7.004], [2.027, 2.975, 5.459], [0.948, 0.635, 8.743], [1.867, 4.512, 7.419], [4.384, 4.39, 14.145], [8.368, 9.208, 22.027], [7.818, 8.907, 15.905], [4.487, 9.201, 23.513], [3.384, 4.073, 18.003], [9.864, 0.473, 19.28], [8.684, 7.48, 17.802], [3.31, 0.802, 15.049], [4.518, 5.838, 15.514], [4.9, 7.688, 15.211], [4.893, 7.449, 19.477], [0.533, 0.446, 23.124], [2.146, 9.028, 18.083], [7.253, 0.459, 21.744], [8.63, 5.721, 19.762], [10.434, 0.56, 17.304], [5.784, 0.454, 23.137], [7.387, 5.759, 17.971], [3.125, 5.692, 22.033], [3.383, 9.17, 19.838], [1.678, 9.194, 23.551], [3.431, 5.685, 19.976], [4.487, 5.696, 23.514], [0.506, 2.222, 19.416], [1.679, 5.691, 23.551], [9.75, 2.909, 16.138], [6.932, 5.708, 23.565], [1.682, 2.193, 23.55], [5.909, 2.211, 19.085], [4.537, 3.951, 21.549], [0.535, 7.444, 23.128], [4.533, 0.449, 21.552], [0.534, 3.944, 23.127], [2.127, 5.762, 18.382], [3.478, 7.394, 18.07], [4.49, 2.203, 23.506], [7.984, 3.643, 18.159], [9.963, 4.049, 19.417], [9.966, 7.498, 19.391], [2.438, 5.906, 16.138], [4.57, 0.327, 19.247], [5.915, 9.276, 19.665], [7.599, 10.086, 14.229], [9.78, 0.458, 21.54], [3.459, 2.183, 19.867], [9.784, 7.453, 21.544], [4.537, 7.444, 21.555], [9.737, 9.208, 23.498], [5.784, 3.954, 23.139], [8.37, 5.707, 22.032], [8.34, 8.333, 13.082], [7.255, 7.456, 21.747], [6.933, 2.205, 23.559], [6.93, 9.205, 23.556], [2.907, 0.44, 17.988], [4.655, 3.928, 19.49], [8.613, 9.216, 19.737], [2.006, 0.444, 21.736], [9.738, 5.702, 23.506], [8.547, 2.207, 19.987], [8.368, 2.208, 22.028], [3.123, 9.195, 22.034], [0.613, 9.383, 19.404], [7.231, 9.188, 17.951], [6.038, 5.068, 16.562], [9.782, 3.956, 21.543], [2.011, 7.443, 21.743], [7.255, 3.961, 21.748], [2.007, 3.944, 21.738], [0.733, 4.31, 17.833], [9.741, 2.204, 23.5], [5.786, 7.451, 23.142], [3.123, 2.196, 22.029], [4.971, 5.095, 10.441], [4.088, 8.117, 12.621], [8.872, 7.216, 15.486], [2.745, 7.021, 13.906], [5.717, 10.223, 14.206], [9.95, 4.377, 13.979], [7.94, 0.759, 18.156], [0.626, 1.017, 14.812], [8.88, 5.358, 16.44], [5.422, -0.304, 17.397], [5.922, 5.489, 19.445], [4.433, 9.775, 15.61], [0.65, 5.703, 19.852], [2.1, 2.369, 18.121], [6.204, 7.445, 17.925], [7.439, 6.536, 12.425], [0.558, 4.382, 15.786], [5.611, 6.103, 12.02], [0.903, 7.37, 17.969], [7.95, 4.048, 15.031]]}, "run_times": ["melt and quench of 2 cells with the learned potential PET-MAD, 64 runs (164 atoms): 3,296 to 5,388 s each on 4 vCPUs (AMD EPYC).", "r²SCAN relaxation, 126 runs (164 atoms): 92 to 1,962 s each on 16 vCPUs (AMD EPYC, Intel Xeon).", "HSE06 single point, 4 runs (164 atoms): 405 to 858 s each on 16 vCPUs (AMD EPYC, Intel Xeon)."]}